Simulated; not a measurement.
{"formula": "FeC6N2H4Br2", "space_group": "Pmc2_1", "property": "altermagnetism and spin splitting", "method": {"name": "r²SCAN+rVV10", "program": "dft", "known_error": "Its classing of a given order agreed with a second analysis for all 137 antiferromagnets in our tests, so it is as sure as the calculated order and structure."}, "notes": ["The remaining notes are on the crystal's structure and ground state.", "Without a U, the gap in r²SCAN+rVV10 of a compound with moments on an open d shell can be several times too narrow.", "r²SCAN+rVV10 can choose the wrong magnetic order, or give one to a crystal that really has none."], "values": {"is_altermagnet": false, "largest_spin_moment_within_a_sphere_μB": 3.38, "best_other_order_less_best_altermagnet_meV_per_magnetic_atom": -13}, "structure": {"cell": {"a": 3.69, "b": 7.181, "c": 16.145}, "sites": [["Fe", "2a", 0, 0.1024, 0], ["C", "2a", 0, 0.1438, 0.3351], ["C", "2a", 0, 0.1616, 0.1857], ["C", "2a", 0, 0.2525, 0.2621], ["C", "2a", 0, 0.4476, 0.2646], ["C", "2a", 0, 0.4412, 0.1161], ["C", "2a", 0, 0.4592, 0.6898], ["N", "2a", 0, 0.0512, 0.3936], ["N", "2a", 0, 0.2538, 0.1139], ["H", "2a", 0, 0.0113, 0.1821], ["H", "2a", 0, 0.3088, 0.6872], ["H", "2a", 0, 0.488, 0.5569], ["H", "2a", 0, 0.521, 0.3232], ["Br", "2b", 0.5, 0.1222, 0.5585], ["Br", "2b", 0.5, 0.322, 0.9398]], "relaxed_in": "r²SCAN+rVV10", "starting_structure": "a measured one from the Crystallography Open Database"}, "ground_state": {"method": "r²SCAN+rVV10", "program": "dft", "energy_above_hull_meV_per_atom": 243, "magnetic_order": "antiferromagnetic"}, "notes_on_the_results": {"notes": ["In the calculated order, spins are opposed in all of the Fe–Fe pairs at 3.69 Å. The real crystal's pattern can be another.", "It isn't an altermagnet, since a translation takes one spin's atoms to the other's, which makes the two spins' bands the same at every k-point. Of the orders that were searched, the best altermagnet lies 13 meV per Fe higher. That compares the best order of each sort on the structure and k-points of the search's rougher runs, and so leaves out what each gains by relaxing."]}}